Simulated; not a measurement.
{"formula": "Zr2ON2", "space_group": "I4/mmm", "property": "spin–orbit splittings at the band edges", "method": {"name": "r²SCAN with spin–orbit coupling", "program": "dft", "known_error": "In our tests on 11 semiconductors with no atom heavier than tellurium, r²SCAN's split-off energies were typically 5% under the measured ones (in Carrier and Wei, arXiv:cond-mat/0403409), while its gaps are usually too narrow, and its spin splittings have had only one test against measurement (Sakano et al., arXiv:1205.3005)."}, "notes": ["The bands, and so the gap, were made self-consistent with spin–orbit coupling, with no atom moved.", "The crystal has an inversion, which with time reversal keeps every level twofold, so no band's spins are split.", "Coordinates of k are in the reciprocal axes of the conventional cell.", "The remaining notes are on the crystal's structure and ground state.", "The gap in r²SCAN is typically 20 to 30% too narrow, by our tests."], "values": {"r²SCAN_gap_without_the_coupling_eV": 2.04, "r²SCAN_gap_with_the_coupling_eV": 2.04, "valence_top_at": "near k = (0.22, 0.22, 0)", "conduction_bottom_at": "Γ", "valence_spin_splitting_meV": 0, "valence_spin_splitting_coefficient_α_eV_Å": 0, "conduction_spin_splitting_meV": 0, "conduction_spin_splitting_coefficient_α_eV_Å": 0}, "structure": {"cell": {"a": 4.013, "c": 11.053}, "sites": [["Zr", "4e", 0, 0, 0.1776], ["O", "2a", 0, 0, 0], ["N", "4d", 0, 0.5, 0.25]], "relaxed_in": "r²SCAN", "starting_structure": "a calculated one from the Open Quantum Materials Database"}, "ground_state": {"method": "r²SCAN", "program": "dft", "energy_above_hull_meV_per_atom": 53, "magnetic_order": "none"}, "notes_on_the_results": {"notes": ["Without the coupling, neither edge is a threefold level that lies clear of the other bands, so no split-off energy is given.", "The remaining notes are on the crystal's structure and ground state.", "The crystal's relaxation began in space group C2/m with 5 atoms in the primitive cell, and ended within 0.03 Å of the higher symmetry of space group I4/mmm.", "The crystal lies 53 meV per atom above another structure of this formula, one from the Materials Project in space group P1."]}, "run_times": {"this_property": ["r²SCAN+SOC single point with band energies (5 atoms, 100 k-points, with a search for the band edges over many further k-points): 5 s on 16 vCPUs (AMD EPYC)."]}}